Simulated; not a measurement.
{"formula": "K4U3ZrS8", "space_group": "R-3m", "property": "Bader charges", "method": {"name": "r²SCAN+rVV10, with Bader's analysis of the density", "program": "our DFT code", "known_error": "In our tests on over 100 crystals, our DFT code's and VASP's mean charges of an element differed by 0.01 e in the median, and by about 0.3 e at most, in perchlorates, where our DFT code's match a calculation with all the electrons."}, "notes": ["A Bader charge is not an oxidation state: in a salt it's usually smaller, and in an alloy it also counts how the atoms share the space.", "Our own script averages the atoms' charges, and gives any maximum of the density on a bond between two like atoms of a non-metal or metalloid to those atoms.", "Electrons between the atoms, as in an electride, count as an atom's unless the density has a maximum there.", "The values leave out spin–orbit coupling.", "The remaining notes are on the crystal's structure and ground state.", "A partly filled 5f shell has several states in r²SCAN, and a calculation can end in one that is up to 0.1 eV per atom above the lowest, with another gap and another ranking of the magnetic orders. In our tests, r²SCAN's volumes for metals with moments on uranium ran from 4% too small to 7% too large.", "DFT can miss strong correlation in the 5f bands of uranium, so the real states at the Fermi level may be quite different.", "r²SCAN+rVV10 can give a metal moments that are too large, or that the real one lacks, and can choose the wrong order."], "caution": "The crystal's structure or ground state is in some doubt; see the notes after the results.", "values": {"mean_charges_e": {"K": 0.79, "U": 1.9, "Zr": 1.95, "S": -1.35}, "mean_basin_volumes_Å3": {"K": 20.4, "U": 21.2, "Zr": 14.5, "S": 30.8}}, "structure": {"cell": {"a": 7.972, "c": 22.146}, "sites": [["K", "3a", 0, 0, 0], ["K", "9e", 0.5, 0, 0], ["U", "9d", 0.5, 0, 0.5], ["Zr", "3b", 0, 0, 0.5], ["S", "6c", 0, 0, 0.2388], ["S", "18h", 0.1591, 0.8409, 0.5688]], "relaxed_in": "r²SCAN+rVV10", "starting_structure": "a calculated one from the Alexandria database"}, "ground_state": {"method": "r²SCAN+rVV10", "program": "our DFT code", "energy_above_hull_meV_per_atom": 21, "magnetic_order": "antiferromagnetic", "kind_of_order_is_decided_in_this_method": false}, "notes_on_the_results": {"notes": ["The remaining notes are on the crystal's structure and ground state.", "The ground state's moments on uranium are the spins alone, without the orbital moments that spin–orbit coupling brings. The real moments on uranium, and their order, may be quite different, and in many such metals they vanish.", "The magnetic order is undecided, since the lowest states are too close to rank with confidence.", "Spin–orbit coupling takes the ground state's density of states at the Fermi level from 0.28 to 0.48 per eV per atom."]}, "run_times": {"this_property": ["Our DFT code, r²SCAN+rVV10 single point with Bader charges (32 atoms, 392 k-points, spin-polarised): 12 min on 16 vCPUs (Intel Xeon)."]}}